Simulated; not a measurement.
{"material": "TaN on H-terminated diamond(110)", "family": "contacts to diamond", "design": {"semiconductor": "diamond", "face": "(110)", "contact": "TaN", "termination": "H"}, "name": "TaN on H-terminated diamond(110)", "semiconductor": "diamond", "semiconductor_face": "(110)", "contact": "TaN", "contact_structure": "rock salt", "contact_space_group": "Fm-3m", "spin": "none, so any magnetic order is left out", "terminating_element": "H", "segregated_element": null, "method": "Periodic cells of alternating semiconductor and contact, each with two interfaces and its own orientation of the contact, which takes the strain. The learned potential PET-MAD chose each cell's endings and arrangement. Our DFT code then relaxed all but the semiconductor's middle in r²SCAN (PAW, 480 eV). A barrier joins r²SCAN's Fermi level to the bulk's HSE06 band edges through the electrostatic potential in that middle, with spin–orbit coupling in the valence edge. It and the interface energy are means of the cell's two interfaces. The interface energy is against the bulk semiconductor and a bulk supercell of the strained contact that is free to distort, at the chemical potentials given, which are in the middle of any range that is left free, and against the pure element for any added atoms. That supercell has the area in which the cell was searched, and is at least 8 Å thick. The interface energy with no reservoir has each cell at the potentials that favour it least, of those that the two crystals allow. A relaxation has settled once its forces are under 0.12 eV/Å and the next step promises under 0.03 eV, or once they are under 0.35 eV/Å and two steps have gained under 0.03 eV.", "check_against_measurements": {"summary": "This method failed its comparison with measurements on such contacts. Against published hole barriers of 38 contacts on bare or terminated diamond, it was 0.62 eV off (root mean square), and 0.31 eV too high on average. The difference between two contacts or terminations was 0.66 eV off, which ties with the 0.67 eV of predicting none. Compounds and interface energies are unchecked. That comparison came before terminated faces were made to keep their order, and a rerun of most of those cases was no better. The calculated gap is 5.30 eV, against a measured 5.47 (as quoted by Baumann and Nemanich, Journal of Applied Physics 83, 2072, 1998). So these values are this method's, and aren't known to be a real contact's.", "properties": {}}, "notes": ["with one cell, the barrier is that of the arrangement found, and another search could give a different one", "the interface energy includes the added atoms' binding, against their own gas or crystal, so it can be negative", "every interface is clean and at 0 K; the search lets the outer 3 to 4 Å of each crystal mix, which for a reactive metal can take up most or all of the contact, as that may be only 11 Å thick", "the search is short and can miss the lowest arrangement, and the barriers have no image lowering or band bending", "the k-mesh is shifted to leave out the zone's centre, so states at a band's very edge aren't sampled; a negative barrier means that the Fermi level lies in the band, and its size is rough", "VASP supplied the band edges' small steps from the k-mesh to the true extrema, and the spin–orbit shift", "each face has one terminating atom for each of its outer atoms, and the search favoured arrangements that keep that layer on it under the contact"], "caution": "Some of these results are doubtful; see the notes after them.", "electron_barrier_eV": 4.95, "hole_barrier_eV": 0.35, "hse06_band_gap_eV": 5.3, "interface_energy_J_per_m2": -0.17, "interface_energy_with_no_reservoir_J_per_m2": 0.98, "values_are": "means over the cells", "cells_without_a_result": 0, "barrier_standard_error_eV": 0.22, "barrier_standard_error_is": "from the difference between a cell's two interfaces", "chemical_potentials_against_the_elements_eV": {"C": 0.0, "Ta": -0.96, "N": -0.96}, "cells": [{"contact_face": "(110)", "contact_strains_percent": [-0.8, -0.8], "area_angstrom2": 26.9, "formula": "C84H12N16Ta12", "electron_barrier_eV": 4.95, "hole_barrier_eV": 0.35, "interface_energy_J_per_m2": -0.17, "rough_electron_barriers_at_the_semiconductors_upper_and_lower_faces_from_the_field_in_its_middle_eV": [5.18, 4.73], "k_mesh": [6, 4, 1], "largest_force_eV_per_angstrom": 0.313, "relaxation_settled": true, "thickest_mixed_layer_angstrom": 0.0, "contact_atoms": 28, "contact_atoms_over_3.6_angstrom_from_the_semiconductors": 25, "structure_from_the_learned_potential": {"lattice_angstrom": [[2.518, 3.561, 0.0], [-5.035, 3.561, 0.0], [1.141, -0.512, 33.66]], "species": ["Ta", "Ta", "N", "N", "N", "N", "Ta", "Ta", "N", "N", "H", "H", "H", "H", "H", "H", "C", "C", "C", "C", "C", "C", "C", "C", "C", "C", "C", "C", "C", "C", "C", "C", "C", "C", "C", "C", "C", "C", "C", "C", "C", "C", "C", "C", "C", "C", "C", "C", "C", "C", "C", "C", "C", "C", "C", "C", "C", "C", "C", "C", "C", "C", "C", "C", "C", "C", "C", "C", "C", "C", "C", "C", "C", "C", "C", "C", "C", "C", "C", "C", "C", "C", "C", "C", "C", "C", "C", "C", "C", "C", "C", "C", "C", "C", "C", "C", "C", "C", "C", "C", "H", "H", "H", "H", "H", "H", "N", "N", "Ta", "Ta", "N", "N", "N", "N", "Ta", "Ta", "Ta", "N", "Ta", "N", "Ta", "N", "Ta", "N"], "cartesian_positions_angstrom": [[1.343, 2.125, -15.756], [-1.176, 3.91, -15.758], [-2.415, 2.142, -15.684], [0.112, 0.37, -15.728], [-2.421, 4.833, -14.362], [0.102, 3.042, -14.359], [-3.706, 3.039, -13.782], [-1.19, 1.267, -13.781], [-2.442, 2.152, -12.685], [0.077, 0.372, -12.692], [-2.524, 6.81, -10.32], [-0.0, 3.239, -10.329], [-1.256, 1.198, -10.324], [-1.256, 4.769, -10.324], [-3.78, 4.768, -10.327], [-2.525, 3.249, -10.318], [-2.521, 6.214, -9.408], [-0.001, 2.649, -9.41], [-1.262, 1.796, -9.413], [-2.523, 2.653, -9.405], [-1.263, 5.357, -9.405], [1.258, 1.798, -9.41], [0.002, 3.561, -8.18], [-1.258, 4.444, -8.178], [-3.774, 4.446, -8.181], [-2.517, 3.562, -8.175], [0.0, 0.004, -8.18], [1.258, 4.451, -8.179], [0.002, 2.67, -6.921], [-3.777, 5.338, -6.923], [-2.518, 6.231, -6.921], [-1.261, 1.783, -6.919], [-2.522, 2.671, -6.918], [-1.26, 5.339, -6.924], [0.002, 3.558, -5.663], [-3.779, 4.449, -5.665], [-1.259, 4.447, -5.668], [-0.004, -0.0, -5.662], [-2.519, 3.559, -5.662], [-1.261, 0.893, -5.662], [-2.522, 2.672, -4.404], [-0.006, 2.671, -4.404], [-2.52, 6.228, -4.406], [-1.259, 5.337, -4.41], [1.253, 1.78, -4.407], [-1.264, 1.781, -4.404], [-2.518, 3.561, -3.147], [-1.259, 4.451, -3.147], [-2.518, 7.121, -3.147], [-3.777, 4.451, -3.147], [0.0, 3.561, -3.147], [-1.259, 0.89, -3.147], [-1.259, 5.341, -1.888], [-2.518, 2.67, -1.888], [-3.777, 5.341, -1.888], [-2.518, 6.231, -1.888], [-1.259, 1.78, -1.888], [0.0, 2.67, -1.888], [-2.518, 3.561, -0.629], [-1.259, 4.451, -0.629], [-2.518, 7.121, -0.629], [-3.777, 4.451, -0.629], [0.0, 3.561, -0.629], [1.259, 4.451, -0.629], [-1.259, 5.341, 0.629], [-2.518, 2.67, 0.629], [-3.777, 5.341, 0.629], [-2.518, 6.231, 0.629], [-1.259, 1.78, 0.629], [0.0, 2.67, 0.629], [-2.518, 3.561, 1.888], [-1.259, 4.451, 1.888], [-2.518, 7.121, 1.888], [-3.777, 4.451, 1.888], [0.0, 3.561, 1.888], [1.259, 4.451, 1.888], [-1.259, 5.341, 3.147], [-2.518, 2.67, 3.147], [-3.777, 5.341, 3.147], [-2.518, 6.231, 3.147], [-1.259, 1.78, 3.147], [0.0, 2.67, 3.147], [-1.256, 4.445, 4.402], [0.001, -0.004, 4.406], [-3.777, 4.448, 4.408], [1.26, 4.45, 4.41], [0.003, 3.556, 4.404], [-2.518, 3.557, 4.408], [-2.521, 6.228, 5.665], [-1.265, 5.341, 5.661], [-0.0, 2.667, 5.66], [-2.519, 2.663, 5.665], [-1.257, 1.781, 5.671], [-3.778, 5.344, 5.662], [-1.26, 4.432, 6.886], [0.002, 0.018, 6.892], [-0.001, 3.58, 6.888], [-3.776, 4.435, 6.894], [-2.518, 3.582, 6.886], [1.258, 4.434, 6.897], [-1.257, 5.031, 7.795], [-2.503, 6.536, 7.801], [-3.773, 5.028, 7.81], [-2.518, 2.986, 7.8], [-1.268, 1.469, 7.812], [0.004, 2.983, 7.801], [1.343, 2.611, 10.204], [-1.175, 4.395, 10.214], [0.095, 3.496, 11.302], [-2.427, 5.278, 11.304], [-1.202, 1.723, 11.881], [-3.716, 3.493, 11.883], [1.312, 2.624, 13.21], [-1.215, 4.4, 13.246], [0.075, 0.854, 13.282], [-2.444, 2.639, 13.278], [-2.597, 5.163, 14.836], [-1.323, 1.553, 14.819], [-0.04, 3.346, 14.832], [-3.834, 3.346, 14.863], [0.073, 0.916, 16.35], [-1.162, 4.475, 16.325], [-2.396, 2.654, 16.346], [1.362, 2.706, 16.362]]}, "structure_relaxed_in_r2scan": {"lattice_angstrom": [[2.518, 3.561, 0.0], [-5.035, 3.561, 0.0], [1.163, -0.489, 33.703]], "species": ["Ta", "Ta", "N", "N", "N", "N", "Ta", "Ta", "N", "N", "H", "H", "H", "H", "H", "H", "C", "C", "C", "C", "C", "C", "C", "C", "C", "C", "C", "C", "C", "C", "C", "C", "C", "C", "C", "C", "C", "C", "C", "C", "C", "C", "C", "C", "C", "C", "C", "C", "C", "C", "C", "C", "C", "C", "C", "C", "C", "C", "C", "C", "C", "C", "C", "C", "C", "C", "C", "C", "C", "C", "C", "C", "C", "C", "C", "C", "C", "C", "C", "C", "C", "C", "C", "C", "C", "C", "C", "C", "C", "C", "C", "C", "C", "C", "C", "C", "C", "C", "C", "C", "H", "H", "H", "H", "H", "H", "N", "N", "Ta", "Ta", "N", "N", "N", "N", "Ta", "Ta", "Ta", "N", "Ta", "N", "Ta", "N", "Ta", "N"], "cartesian_positions_angstrom": [[1.341, 2.133, -15.811], [-1.176, 3.913, -15.82], [-2.386, 2.11, -15.693], [0.135, 0.333, -15.711], [-2.413, 4.821, -14.419], [0.105, 3.032, -14.416], [-3.691, 3.055, -13.84], [-1.169, 1.286, -13.838], [-2.425, 2.159, -12.768], [0.095, 0.38, -12.77], [-2.511, 6.81, -10.323], [0.009, 3.242, -10.339], [-1.248, 1.215, -10.329], [-1.253, 4.763, -10.322], [-3.769, 4.768, -10.331], [-2.508, 3.24, -10.32], [-2.506, 6.217, -9.409], [0.011, 2.65, -9.422], [-1.252, 1.803, -9.412], [-2.511, 2.652, -9.403], [-1.251, 5.358, -9.407], [1.272, 1.801, -9.416], [0.007, 3.558, -8.186], [-1.247, 4.445, -8.177], [-3.767, 4.452, -8.182], [-2.51, 3.567, -8.176], [0.01, 0.007, -8.176], [1.265, 4.444, -8.185], [0.007, 2.674, -6.917], [-3.774, 5.341, -6.918], [-2.513, 6.228, -6.919], [-1.249, 1.779, -6.926], [-2.507, 2.669, -6.917], [-1.252, 5.344, -6.919], [0.003, 3.564, -5.658], [-3.778, 4.447, -5.662], [-1.254, 4.452, -5.662], [-0.002, -0.0, -5.661], [-2.515, 3.568, -5.665], [-1.257, 0.892, -5.664], [-2.512, 2.673, -4.409], [0.001, 2.669, -4.404], [-2.52, 6.225, -4.404], [-1.254, 5.346, -4.404], [1.255, 1.779, -4.406], [-1.257, 1.782, -4.404], [-2.518, 3.561, -3.147], [-1.259, 4.451, -3.147], [-2.518, 7.121, -3.147], [-3.777, 4.451, -3.147], [0.0, 3.561, -3.147], [-1.259, 0.89, -3.147], [-1.259, 5.341, -1.888], [-2.518, 2.67, -1.888], [-3.777, 5.341, -1.888], [-2.518, 6.231, -1.888], [-1.259, 1.78, -1.888], [0.0, 2.67, -1.888], [-2.518, 3.561, -0.629], [-1.259, 4.451, -0.629], [-2.518, 7.121, -0.629], [-3.777, 4.451, -0.629], [0.0, 3.561, -0.629], [1.259, 4.451, -0.629], [-1.259, 5.341, 0.629], [-2.518, 2.67, 0.629], [-3.777, 5.341, 0.629], [-2.518, 6.231, 0.629], [-1.259, 1.78, 0.629], [0.0, 2.67, 0.629], [-2.518, 3.561, 1.888], [-1.259, 4.451, 1.888], [-2.518, 7.121, 1.888], [-3.777, 4.451, 1.888], [0.0, 3.561, 1.888], [1.259, 4.451, 1.888], [-1.259, 5.341, 3.147], [-2.518, 2.67, 3.147], [-3.777, 5.341, 3.147], [-2.518, 6.231, 3.147], [-1.259, 1.78, 3.147], [0.0, 2.67, 3.147], [-1.261, 4.448, 4.404], [0.0, 0.0, 4.406], [-3.772, 4.446, 4.4], [1.26, 4.449, 4.406], [-0.002, 3.56, 4.407], [-2.517, 3.555, 4.408], [-2.513, 6.225, 5.664], [-1.256, 5.345, 5.66], [0.004, 2.664, 5.667], [-2.517, 2.666, 5.67], [-1.259, 1.786, 5.665], [-3.773, 5.344, 5.657], [-1.258, 4.432, 6.889], [0.001, 0.018, 6.895], [0.0, 3.581, 6.895], [-3.776, 4.431, 6.889], [-2.516, 3.581, 6.899], [1.261, 4.43, 6.896], [-1.256, 5.015, 7.809], [-2.529, 6.55, 7.812], [-3.779, 5.021, 7.806], [-2.512, 2.992, 7.817], [-1.26, 1.459, 7.813], [0.006, 2.995, 7.813], [1.329, 2.578, 10.246], [-1.189, 4.362, 10.253], [0.078, 3.458, 11.318], [-2.442, 5.242, 11.32], [-1.2, 1.709, 11.896], [-3.718, 3.483, 11.9], [1.291, 2.633, 13.174], [-1.23, 4.41, 13.192], [0.081, 0.828, 13.3], [-2.436, 2.609, 13.292], [-2.597, 5.198, 14.786], [-1.284, 1.528, 14.87], [-0.065, 3.389, 14.801], [-3.782, 3.319, 14.886], [0.133, 0.864, 16.383], [-1.187, 4.493, 16.298], [-2.373, 2.615, 16.398], [1.352, 2.726, 16.314]]}}], "notes_on_the_results": {"notes": ["at this strain the contact's ideal crystal is unstable, and distorts in the cell as it does in the bulk; the interface energy is rough, since a thin film needn't distort just as that bulk does, and each 0.03 eV an atom between them is worth about 0.3 J/m², or 25% of a typical 1 J/m²", "at hole barriers under 0.59 eV the Fermi level is inside r²SCAN's own valence band, whose holes may hold the barrier up", "the search could add or remove atoms at the chemical potentials given, as if from a reservoir, and the interface energy includes what that gained; had the two crystals been their only source, with pure elements left over, the same cells would give 0.98 J/m², or less if those elements reacted in turn"]}, "run_times": ["structure search with the learned potential PET-MAD (124 atoms): 687 s on 16 vCPUs (Intel Xeon).", "r²SCAN relaxation in our DFT code (124 atoms): 144 s on 16 vCPUs (AMD EPYC).", "r²SCAN single point in our DFT code (124 atoms): 117 s on 16 vCPUs (AMD EPYC).", "relaxation of the strained bulk contact with the learned potential PET-MAD (2 atoms): 10 s on 4 vCPUs (AMD EPYC).", "relaxations of a shaken bulk supercell with the learned potential PET-MAD (24 atoms): 39 s on 16 vCPUs (AMD EPYC).", "r²SCAN relaxation of a bulk supercell of the contact in our DFT code (24 atoms): 54 s on 16 vCPUs (Intel Xeon).", "r²SCAN single point of a bulk supercell of the contact in our DFT code, 2 runs (24 atoms): 28 to 47 s each on 16 vCPUs (AMD EPYC).", "r²SCAN single points of the bulk references in our DFT code (2 atoms): 4 s on 16 vCPUs (AMD EPYC)."]}